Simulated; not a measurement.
{"formula": "Ti4Rh5Zn", "space_group": "P4/mmm", "property": "orbital make-up of the electronic states", "method": {"name": "r²SCAN, with Löwdin's projections of the states", "program": "our DFT code", "known_error": "In our tests on 61 crystals, our DFT code and VASP agreed within 0.05 eV on a centre and 1 point on a share nine times in ten, but another choice of orbitals often changes a share by 10 to 60% of itself, and typically moves a centre by 0.1 eV, or by 0.3 for an early metal's d and 0.7 for a metal's p."}, "notes": ["Our DFT code projects the states on free atoms' orbitals, made orthogonal by Löwdin's method, and our own script averages over energy, so counts and shares are approximate.", "A shell's centre is the mean energy of the middle 80% of its filled states, over all its element's atoms, and its marks are the means around their 10% and 90% points. Its count includes its share of the bonds, so a formally empty shell has one too.", "In our tests against measurement (in arXiv:1505.05245 and arXiv:2007.11150), r²SCAN put the d states of Zn and Cd 1.6 to 3.2 eV too high.", "Energies are from the Fermi level, and states are counted down to −12 eV, or −17 for Ti 3d and Zn 3d. A shell may have gaps between its marks, so its centre is a mean and needn't be a level. Weight in a distant band can pull a mark far out, and the centre too.", "Densities of states are of both spins, and are converged to about 5%, except beside narrow peaks and in dips. Those at the Fermi level are averaged over about 0.1 eV, so beside a steep edge they take in its tail.", "The rest of the states lies in shells that aren't named, such as most elements' outer s, or in no orbital, as between the atoms. Most metals' empty p shells aren't projected on, so their neighbours' counts and shares take in part of that weight."], "values": {"filled_shells": {"Ti 3d": {"electrons_per_atom": 2.7, "centre_eV": -2.98, "lower_mark_eV": -5.0, "upper_mark_eV": -0.4}, "Rh 4d": {"electrons_per_atom": 8.4, "centre_eV": -3.5, "lower_mark_eV": -5.0, "upper_mark_eV": -1.8}, "Zn 3d": {"electrons_per_atom": 10.0, "centre_eV": -7.6, "lower_mark_eV": -7.8, "upper_mark_eV": -6.8}}, "states_at_the_fermi_level_per_eV_per_atom": 0.83, "mean_states_per_eV_per_atom_in_ranges_from_the_fermi_level": {"−1.5 to 0 eV": 0.42, "−0.3 to 0 eV": 0.67, "0 to 0.3 eV": 1.25, "0 to 1.5 eV": 1.47}, "shares_at_the_fermi_level_percent": {"Ti 3d": 52, "Rh 4d": 36, "the rest": 12}, "states_at_the_fermi_level_per_eV_per_atom_of_its_element": {"Ti 3d": 1.08, "Rh 4d": 0.6, "Zn 3d": 0.005}}, "structure": {"cell": {"a": 3.125, "c": 14.801}, "sites": [["Ti", "2g", 0, 0, 0.1007], ["Ti", "2g", 0, 0, 0.3072], ["Rh", "1c", 0.5, 0.5, 0], ["Rh", "2h", 0.5, 0.5, 0.2022], ["Rh", "2h", 0.5, 0.5, 0.3999], ["Zn", "1b", 0, 0, 0.5]], "relaxed_in": "r²SCAN", "starting_structure": "a calculated one from the Alexandria database"}, "ground_state": {"method": "r²SCAN", "program": "our DFT code", "energy_above_hull_meV_per_atom": 38, "magnetic_order": "none"}, "notes_on_the_results": {"notes": ["Within 1.5 eV of the Fermi level the density of states, per eV and atom and averaged over about 0.1 eV, is highest (1.83) at +0.95 eV. Within 1.5 eV of the Fermi level it is lowest (0.23) at −0.80 eV."]}, "run_times": {"this_property": ["Our DFT code, r²SCAN single point with density of states (10 atoms, 363 k-points, 2,205-point k-mesh for the density of states): 12 s on 16 vCPUs (AMD EPYC)."]}}